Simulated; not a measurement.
{"formula": "CoRuS4", "space_group": "P2_1/c", "property": "relaxed structure and formation energy", "method": {"name": "r²SCAN", "program": "dft", "known_error": "On magnetic metals in our tests, it missed measured formation enthalpies by 0.08 eV per atom and volumes by 2% on average. Its competing phases and elements may have used any of our builds. Put on one zero, their energies agreed within 0.13 meV per atom in nine of ten, but about one magnetic run in fifty ended in another state."}, "notes": ["A learned potential took the relaxation's first steps, and DFT finished it. No distortion of lower symmetry was looked for, except any that an order of spins or orbitals brings, so the crystal may be unstable against one.", "The hull is built from a list of measured and predicted phases of these elements, in the same method. Most of those were relaxed by a learned potential and then loosely by DFT, which in a few left the potential's cell as it was.", "In our tests the cohesive energies of 22 transition metals missed by 0.4 eV per atom on average, and a compound carries its elements' errors in proportion.", "The states at the Fermi level are averaged over about 0.1 eV.", "A label such as S1 counts that element's sites, in the structure's order.", "Without a U, r²SCAN can turn an insulating sulfide or selenide with moments into a metal, as r²SCAN did GaV₄S₈ in our tests, though most such metals had no gap in HSE06 either.", "r²SCAN can give a metal moments that are too large, or that the real one lacks, and can choose the wrong order."], "values": {"formation_energy_eV_per_atom": -0.552, "energy_above_hull_meV_per_atom": 30, "cohesive_energy_eV_per_atom": 4.36, "band_gap_eV": 0.0, "states_at_fermi_level_per_eV_per_atom": 0.07, "unenhanced_sommerfeld_coefficient_mJ_per_K2_per_mol_of_atoms": 0.17, "density_g_per_cm3": 5.34, "volume_Å3_per_atom": 14.94, "magnetic_order": "ferromagnetic", "kind_of_order_is_decided_in_this_method": true, "net_moment_μB_per_formula_unit": 1.0, "dimensions_of_bonding": 3, "is_polar": false, "nearest_neighbours_Å": {"S–S": 2.19, "Co–S": 2.24, "Ru–S": 2.34}, "neighbours": {"Co": "6 S (2 at 2.24, 2 at 2.33 and 2 at 2.40 Å) [CoS₆ octahedron, angles 82 to 98°]", "Ru": "6 S (4 at 2.34 and 2 at 2.36 Å) [RuS₆ octahedron, angles 82 to 98°]", "S1": "1 S at 2.19 Å, 2 Co at 2.24 and 2.40 Å and 1 Ru at 2.36 Å", "S2": "1 S at 2.19 Å, 1 Co at 2.33 Å and 2 Ru at 2.34 Å"}, "shortest_distances_of_other_pairs_Å": {"Co–Ru": 3.56}, "lowest_mixture_of_other_formulas": [{"formula": "CoS2", "space_group": "Pa-3", "share_of_atoms": 0.5, "formation_energy_eV_per_atom": -0.46, "structure_is_from": "the Materials Project"}, {"formula": "RuS2", "space_group": "Pa-3", "share_of_atoms": 0.5, "formation_energy_eV_per_atom": -0.703, "structure_is_from": "the Materials Project"}], "energy_above_that_mixture_meV_per_atom": 30}, "structure": {"cell": {"a": 6.531, "b": 4.563, "c": 6.607, "beta": 114.43}, "sites": [["Co", "2a", 0, 0, 0], ["Ru", "2d", 0.5, 0, 0.5], ["S", "4e", 0.189, 0.1888, 0.8154], ["S", "4e", 0.3046, 0.6959, 0.1954]], "relaxed_in": "r²SCAN", "before_relaxation": {"source": "a calculated one from the Alexandria database", "space_group": "P2_1/c", "cell": {"a": 6.56, "b": 4.562, "c": 6.622, "beta": 114.7}, "sites": [["Co", "2a", 0, 0, 0], ["Ru", "2d", 0.5, 0, 0.5], ["S", "4e", 0.1855, 0.1939, 0.8122], ["S", "4e", 0.3028, 0.6995, 0.1917]]}}, "notes_on_the_results": {"notes": ["Through its 6 S, Co shares edges with 2 Ru, and corners with 4 Co (Co–S–Co 120°) and 4 Ru. Through its 6 S, Ru shares edges with 2 Co, and corners with 4 Co and 4 Ru (Ru–S–Ru 118°).", "The formation energy is relative to ferromagnetic fcc Co (lower in r²SCAN than its usual form), hcp Ru and orthorhombic S₈.", "Another structure of this formula, one from the Materials Project in space group P2_1/c too but with its atoms arranged differently, lies 15 meV per atom below the crystal. That structure has a formation energy of −0.567 eV per atom and 14.6 Å³ per atom, and is listed with 12 atoms in its primitive cell. On its own mesh of k-points, that structure's gap is zero in r²SCAN (a full calculation may find another magnetic order, and a gap that differs by about 1 eV).", "It has no gap, as the valence and conduction bands overlap, by at least 0.36 eV."]}, "run_times": {"relaxation_and_ground_state": ["The learned potential PET-OMat, first guess at the structure, which DFT may not use (12 atoms): 9 s on 4 vCPUs (Intel Xeon).", "r²SCAN single point, 2 runs (12 atoms): 13 s (200 k-points, light settings) and 15 s (48 k-points, spin-polarised) on 4 vCPUs (AMD EPYC).", "r²SCAN single point, 27 runs (spin-polarised): from 5 s (12 atoms, 150 k-points, light settings) to 2.5 min (48 atoms, 144 k-points) on 16 vCPUs (AMD EPYC), summing to 11 min.", "r²SCAN relaxation, 4 runs (spin-polarised): from 26 s (12 atoms, 240 k-points, 6 steps) to 1.7 min (24 atoms, 288 k-points, 5 steps) on 16 vCPUs (AMD EPYC), summing to 3.9 min.", "r²SCAN single point with band energies, 4 runs (12 atoms, 576 k-points, spin-polarised): from 17 s (bands at 32 k-points) to 30 s (bands at 343 k-points) on 16 vCPUs (AMD EPYC), summing to 96 s.", "Together these used 4.3 vCPU-hours."]}}